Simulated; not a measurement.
{"formula": "MoC", "space_group": "P6_3/mmc", "property": "the elastic constants, and the bulk, shear and Young's moduli", "method": {"name": "small strains, starting from the crystal as relaxed in vdW-DF3-opt2", "program": "VASP 6.6.1", "run_in": "vdW-DF3-opt2", "as_run": ["VASP strained the relaxed crystal, in vdW-DF3-opt2."], "in_general": "The cell is strained slightly along each independent direction, its atoms are relaxed, and the elastic constants are read from the stresses, in the ground state's own method and magnetic order. The moduli are Hill's means for a dense polycrystal at 0 K. They say how a perfect crystal gives at first, and nothing of when it yields or breaks. Our DFT code, VASP or ABINIT gives the forces and stresses, and our own scripts fit the constants to them. Outside our DFT code they also relax the atoms, and they correct VASP's stress for its cutoff."}, "notes": ["VASP strained the relaxed crystal, in vdW-DF3-opt2."], "values": {"bulk_modulus_in_GPa": 345, "shear_modulus_in_GPa": 141, "Young's_modulus_in_GPa": 373}, "structure": {"cell": {"a": 3.001, "c": 10.673}, "sites": [["Mo", "4f", "1/3", "2/3", 0.6201], ["C", "2a", 0, 0, 0], ["C", "2c", "1/3", "2/3", 0.25]], "relaxed_in": "vdW-DF3-opt2", "starting_structure": "a calculated one from the Materials Project"}, "notes_on_the_results": {"notes": ["Elastic constants in GPa (atoms relaxed under strains of about 2%, x along a and y in the plane of a and b): C₁₁ = 522, C₁₂ = 166, C₁₃ = 319, C₃₃ = 485, C₄₄ = 174.", "A polycrystal, by Hill's mean: bulk modulus 345 GPa, shear modulus 141 GPa, Young's modulus 373 GPa, Poisson's ratio 0.32."]}, "run_times": {"this_calculation": ["The learned potential PET-OMat, finite-difference Hessian to precondition DFT's relaxation, 4 runs (8 atoms): 13 to 14 s each on 4 vCPUs (AMD EPYC), summing to 53 s.", "VASP, vdW-DF3-opt2 relaxation in a fixed cell for the elastic constants, 4 runs (8 atoms, 3,388 k-points): from 4.8 min (3 steps) to 39 min (4 steps) on 16 vCPUs (AMD EPYC), summing to 85 min.", "Together these used 23 vCPU-hours."]}}